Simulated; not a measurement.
{"formula": "ScIn3S6", "space_group": "P2_1/m", "property": "effective masses", "method": {"name": "r²SCAN without spin–orbit coupling or phonons, as the bare bands' conductivity masses, averaged over each edge's carriers at 300 K", "program": "The DFT code and BoltzTraP2 26.3.1", "known_error": "In our tests against HSE06 with spin–orbit coupling, r²SCAN's mean masses were 8% off for the electrons of 12 semiconductors and 13% off for the holes of nine, which were mostly too light."}, "notes": ["A carrier's mass is the harmonic mean over directions.", "The distance to the next band is the least at one k-point, among the states within 0.1 eV of the edge.", "Coordinates of k are in the reciprocal axes of the conventional cell.", "The remaining notes are on the crystal's structure and ground state.", "The gap in r²SCAN is typically 20 to 30% too narrow, by our tests."], "caution": "Some of these results are doubtful; see the notes after them.", "values": {"electron_mass_mₑ": 1.2, "electron_masses_by_direction_mₑ": {"along [10−1]": 0.7, "along b": 1.5, "at 2° from [101]": 3.0}, "electron_density_of_states_mass_mₑ": 1.7, "effective_density_of_conduction_states_at_300_K_per_cm3": 5.3e+19, "conduction_bottom_at": "zone-boundary point k = (0.5, 0, −0.5)", "distance_to_the_next_conduction_band_eV": 0.23, "hole_mass_mₑ": 1.6, "hole_masses_by_direction_mₑ": {"along b": 0.94, "at 9° from the normal to the ab plane": 1.5, "at 9° from a": 6.0}, "hole_density_of_states_mass_mₑ": 3.0, "effective_density_of_valence_states_at_300_K_per_cm3": 1.3e+20, "valence_top_at": "near k = (0.45, 0.18, 0.02)", "distance_to_the_next_valence_band_eV": 0.15}, "structure": {"cell": {"a": 10.662, "b": 3.8, "c": 11.128, "beta": 111.35}, "sites": [["Sc", "2e", 0.1909, 0.25, 0.0446], ["In", "2e", 0.3345, 0.25, 0.4309], ["In", "2e", 0.5907, 0.25, 0.166], ["In", "2e", 0.9843, 0.25, 0.7031], ["S", "2e", 0.1067, 0.25, 0.4537], ["S", "2e", 0.2392, 0.25, 0.8047], ["S", "2e", 0.5646, 0.25, 0.3973], ["S", "2e", 0.5963, 0.25, 0.929], ["S", "2e", 0.7678, 0.25, 0.7552], ["S", "2e", 0.9608, 0.25, 0.093]], "relaxed_in": "r²SCAN", "starting_structure": "a calculated one from the Alexandria database"}, "ground_state": {"method": "r²SCAN", "program": "dft", "energy_above_hull_meV_per_atom": 85, "magnetic_order": "none"}, "notes_on_the_results": {"notes": ["HSE06 puts the conduction bottom at Γ, so the electrons' masses may differ from these."]}, "run_times": {"this_property": ["r²SCAN single point with band energies, 6 runs (20 atoms, 24 k-points): from 11 s (bands at 44 k-points) to 29 s (bands at 281 k-points) on 16 vCPUs (AMD EPYC), summing to 2.3 min.", "r²SCAN single point with band energies (20 atoms, 24 k-points, bands at 1 k-point): 14 s on 4 vCPUs (AMD EPYC).", "BoltzTraP2, band interpolation and Boltzmann transport (20 atoms, 7 bands, 625 irreducible k-points): 26 s on 4 vCPUs (AMD EPYC).", "Together these used 39 vCPU-minutes."]}}